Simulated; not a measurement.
{"formula": "RbAgNiCl6", "space_group": "P312", "property": "effective masses", "method": {"name": "r²SCAN+U+rVV10 without spin–orbit coupling or phonons, as the bare bands' conductivity masses, averaged over each edge's carriers at 300 K", "program": "The DFT code and BoltzTraP2 26.3.1"}, "notes": ["A carrier's mass is the harmonic mean over directions.", "The distance to the next band is the least at one k-point, among the states within 0.1 eV of the edge.", "Spin–orbit coupling splits a degenerate valence top, and can make the holes' density-of-states mass lighter.", "The moments are held in their order, which a real crystal may have lost at 300 K. Another order, even of nearly the same energy, can halve or double a heavy mass.", "Values are capped at 50 mₑ. A heavier mass is only rough, and the interpolation's noise can make it far too light.", "These masses can depend strongly on the U, and with the same U two codes differed by a quarter in one of our tests. Real carriers in such a crystal may hop as small polarons, which are left out.", "The remaining notes are on the crystal's structure and ground state.", "r²SCAN+U+rVV10 can choose the wrong magnetic order, or give one to a crystal that really has none."], "caution": "Some of these results are doubtful; see the notes after them.", "values": {"electron_mass_mₑ": 13, "electron_masses_by_direction_mₑ": {"in the ab plane": 8.8, "along c": "over 50"}, "electron_density_of_states_mass_mₑ": 14, "effective_density_of_conduction_states_at_300_K_per_cm3": 1.2e+21, "distance_to_the_next_conduction_band_of_its_spin_eV": 0.05, "hole_mass_mₑ": 6.4, "hole_masses_by_direction_mₑ": {"in the ab plane": 4.3, "along c": "over 50"}, "hole_density_of_states_mass_mₑ": 13, "effective_density_of_valence_states_at_300_K_per_cm3": 1.1e+21, "distance_to_the_next_valence_band_of_its_spin_eV": 0.0}, "structure": {"cell": {"a": 6.313, "c": 7.306}, "sites": [["Rb", "1a", 0, 0, 0], ["Ag", "1d", "1/3", "2/3", 0.5], ["Ni", "1f", "2/3", "1/3", 0.5], ["Cl", "6l", 0.3724, 0.0121, 0.6911]], "relaxed_in": "r²SCAN+U+rVV10 (U = 2.4 eV on Ni)", "starting_structure": "a calculated one from the Alexandria database"}, "ground_state": {"method": "r²SCAN+U+rVV10", "program": "dft", "energy_above_hull_meV_per_atom": 100, "magnetic_order": "antiferromagnetic"}, "notes_on_the_results": {"notes": ["Electrons: 8.79 mₑ in the ab plane and 5300 along c, with a harmonic mean of 13.2. Their density-of-states mass, with all bands and valleys, is 13.5 mₑ. At the edge's own wavevector, the next band of its spin lies 0.19 eV higher. Among the states within 0.1 eV of the edge, that vertical distance falls to about 0.05 eV.", "Holes: 4.30 mₑ in the ab plane and 37000 along c, with a harmonic mean of 6.45. Their density-of-states mass, with all bands and valleys, is 12.8 mₑ. Two bands of one spin meet at the edge, to within 5 meV.", "The gap of these bands, 0.60 eV, is well under HSE06's, 1.40, but HSE06 can overstate the gaps of such compounds, so either may be the nearer.", "The magnetic cell is twice as large as the crystal's primitive cell. That folds the bands, so the next band can be the same one, brought from another wavevector.", "The remaining notes are on the crystal's structure and ground state.", "The crystal has moments on Ag, which has no U, and in our tests on such compounds the gap in r²SCAN+U+rVV10 was typically a third of HSE06's."], "on_the_method": {"known_error": "We have no test on magnets or on bands as narrow as its electrons' and holes', whose masses depend strongly on the functional and the U, and whose real carriers often hop as small polarons."}}, "run_times": {"this_property": ["r²SCAN+U+rVV10 single point with band energies, 6 runs (18 atoms, 96 k-points, spin-polarised): from 17 s (bands at 10 k-points) to 4.2 min (bands at 320 k-points) on 16 vCPUs (Intel Xeon), summing to 12 min.", "BoltzTraP2, band interpolation and Boltzmann transport (18 atoms, 16 bands, 135 irreducible k-points): 7 s on 4 vCPUs (Intel Xeon).", "Together these used 3.1 vCPU-hours."]}}